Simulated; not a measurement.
{"formula": "V2O5", "space_group": "P2_1/m", "property": "point defect", "of": {"defect": "O vacancy", "site": ["O", "2e", 0.6765, 0.25, 0.0038]}, "method": {"name": "r²SCAN+rVV10 supercell at one k-point, searched from several starting structures in PBEsol, corrected for its size, and set against HSE06's band edges", "program": "VASP 6.6.1, with our DFT code for the band edges and the permittivity, and pydefect 0.10.1 for the correction", "known_error": "Seven anion vacancies' levels were 0.6 eV from measured ones on average; formation energies were 0.5 eV off for Schottky and Frenkel pairs, nearly all in halides, and a like calculation of neutral oxygen vacancies was 0.8 eV off."}, "notes": ["In such a compound of V, HSE06's gap may be too wide as well as too narrow, and the levels' depths err with it. The edges' error also passes into the formation energies of charged states, and of those with a shallow or localised carrier.", "The remaining notes are on the crystal's structure and ground state.", "The measured crystal that matches it was made under high pressure, and may be only metastable at normal pressure.", "A real form can lie above another if it is made at high pressure or temperature. DFT can also misrank two forms, as r²SCAN puts rutile above anatase, and hcp Co above bcc.", "The gap in r²SCAN+rVV10 is typically 20 to 30% too narrow, by our tests."], "caution": "Some of these results are doubtful; see the notes after them.", "values": {"host_band_gap_eV": 2.89, "stable_charges": [2, 1, 0], "further_charges_may_be_stable": true, "transition_levels": [{"charges": "+2/+1", "above_valence_band_eV": 2.12, "below_conduction_band_eV": 0.77, "kind": "electron localised at the defect"}, {"charges": "+1/0", "above_valence_band_eV": null, "below_conduction_band_eV": null}], "formation_energy_with_fermi_level_at_valence_band_top_eV": {"+2": -2.79, "+1": -0.67, "0": null}, "formation_energy_with_fermi_level_in_mid_gap_eV": 0.1, "growth_for_these_energies": {"chemical_potentials_from_elements_at_0_K_eV": {"O": -1.04}, "in_equilibrium_with": ["solid V₃O₇ from the Materials Project"]}, "unpaired_electrons": {"+2": 0, "+1": 1}, "capture_of_a_carrier": {"charge_before": 1, "captures": "hole", "zero_phonon_line_eV": 2.12, "relaxation_energy_eV": 0.71, "mean_phonon_energy_meV": 80, "huang_rhys_factor": 8.8, "classical_barrier_to_nonradiative_capture_eV": 0.71, "emission_peak_if_radiative_eV": 1.42, "emission_width_at_300_K_eV": 0.59}}, "structure": {"cell": {"a": 6.261, "b": 3.537, "c": 7.043, "beta": 90.46}, "sites": [["V", "2e", 0.1953, 0.25, 0.4002], ["V", "2e", 0.742, 0.25, 0.2181], ["O", "2e", 0.0369, 0.25, 0.1983], ["O", "2e", 0.261, 0.25, 0.6958], ["O", "2e", 0.4397, 0.25, 0.3242], ["O", "2e", 0.6765, 0.25, 0.0038], ["O", "2e", 0.8542, 0.25, 0.5325]], "relaxed_in": "r²SCAN+rVV10", "starting_structure": "a measured one from the Crystallography Open Database"}, "ground_state": {"method": "r²SCAN+rVV10", "program": "our DFT code", "energy_above_hull_meV_per_atom": 16, "magnetic_order": "none"}, "notes_on_the_results": {"notes": ["Charges from +2 to 0 were calculated, in a supercell of 84 atoms whose images lie 10.0 Å apart. There, at one mean-value k-point, away from Γ, VASP relaxed seven defect structures with PBEsol, and then, with r²SCAN+rVV10, the best at each charge that the defect held. A relaxation stops, often at its first step in the second functional, once it is predicted to gain under 4 meV more in the first or 8 meV in the second, and that gain is counted. One that runs out of steps may have up to 50 meV left. The size correction (after Kumagai and Oba) uses a static permittivity of 6 to 48 by axis. Of three sites it is on the one that is lowest at a charge of +2, by 0.38 and 1.33 eV in PBEsol. Its other charges were started only there, and on another site its levels may differ. Of the five sites that O has, only three were calculated.", "Aligned by the mean electrostatic potential, HSE06's valence-band top lies 0.61 eV below r²SCAN+rVV10's, and its conduction-band bottom 0.52 eV above r²SCAN+rVV10's, whose gap is 1.76 eV with the supercell's settings. Unless it is said below, a deep level stays put while those edges move, so its depth changes by that edge's shift.", "At the level (+2/+1) the electron is localised on a single V (one with 5 O neighbours). Its energy is taken from the orbital that it fills, in the distorted cell with that orbital empty, since r²SCAN would spread it out, and moves with the conduction-band bottom from r²SCAN to HSE06. The level (+1/0) isn't given: a further electron may well be held like the one before it, but this method can't show how deeply. It isn't known whether the defect can turn negative.", "At a charge of +2, its nearest V (at first 1.56 Å away) moves about 0.55 Å outwards. At a charge of +1 the defect has the localised electron. 80% of its orbital is on one V. The V's 5 bonds to O, of 1.76 to 1.94 Å, change by between −0.02 and +0.10 Å.", "By these energies the crystal can't form from O₂ at 1000 K and 1 bar (−1.10 eV for O), so the growth that needs the least of that gas is taken, whether or not it is the best.", "At a charge of +1 the defect can capture a hole from the valence-band top, which frees 2.12 eV. The atoms then move, by 2.1 amu^½ Å in mass-weighted distance, and give 0.71 eV to phonons, so the emission peaks at 1.42 eV. Of that relaxation, 0.26 eV is the correction for the cell's size, mostly for the ions' polarisation beyond it. The motion and its forces are only those within the cell. By the forces that set off that motion, the phonons' mean energy is 80 meV, and so the Huang–Rhys factor is 8.8. That makes the band 0.56 eV wide at half its height in the cold, and 0.59 eV at 300 K. The two states' parabolas cross 0.71 eV up, which is the classical barrier to capture without light. Any error in HSE06's gap passes into these energies. Stiff modes rule the phonons' mean energy, so the Huang–Rhys factor is a lower bound. The hole is taken from its band's edge, though by this method it first traps itself in this crystal, by 0.32 eV, which would lower the zero-phonon line by as much. In our tests in GaN, this method's emission peaks were 0.15 to 0.9 eV too low.", "These numbers aren't settled, and are only for information. With the Fermi level at the valence-band top, the formation energy came out at 2.19 eV or less at a charge of 0. A bound isn't a run's energy, but that of the next charge with a weakly bound carrier added.", "With the Fermi level less than 1.40 eV above the valence-band top its energy is below zero, so it would form until it had pushed the Fermi level back.", "The remaining notes are on the crystal's structure and ground state.", "The crystal lies 16 meV per atom above another structure of this formula, one from our own calculations in space group P4/n."]}, "run_times": {"this_property": ["Our DFT code, r²SCAN single point, 2 runs (14 atoms): 8 s (60 k-points) and 17 s (252 k-points) on 4 vCPUs.", "Our DFT code, r²SCAN single point with band energies (14 atoms, 60 k-points, bands at 137 k-points): 7 s on 16 vCPUs (AMD EPYC).", "Our DFT code, r²SCAN single point with band energies, 4 runs (14 atoms): from 6 s (60 k-points, bands at 10 k-points) to 11 s (108 k-points, bands at 4 k-points) on 4 vCPUs, summing to 37 s.", "Our DFT code, HSE06 single point with band energies (14 atoms, 72 k-points, bands at 6 k-points): 93 s on 16 vCPUs (AMD EPYC).", "Our DFT code, r²SCAN DFPT Γ-point phonons, permittivity and Born charges with their ground state (14 atoms, 96 k-points, further k-points of its own for the field's response): 23 s on 16 vCPUs (AMD EPYC).", "pydefect, finite-size charge corrections, 11 runs: 2 to 6 s each on 4 vCPUs (AMD EPYC), summing to 34 s.", "Its runs, timed or not, include those on the perfect crystal, and any on an element, but not those behind its hull of competing phases."]}}